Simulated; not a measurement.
{"formula": "(NO)(BrOF4)", "space_group": "Pnma", "property": "band gap", "method": {"name": "HSE06, without phonons or spin–orbit coupling, but for the values that name the coupling", "program": "dft", "known_error": "In our tests on crystals of molecules or rare-gas atoms, HSE06's gap was 2 to 4.6 eV narrower than our G₀W₀'s and 3.8 narrower than one measured band gap, though 0.3 above one edge of absorption."}, "notes": ["HSE06's band edges were sought on its k-mesh, at points where the ground state's bands lie at or near their edges, and where its own levels pointed to a narrower gap. So a place that symmetry doesn't fix is usually taken from those bands, and is only rough.", "Coordinates of k are in the reciprocal axes of the conventional cell.", "The remaining notes are on the crystal's structure and ground state.", "A real form can lie above another if it is made at high pressure or temperature. DFT can also misrank two forms, as r²SCAN puts rutile above anatase, and hcp Co above bcc."], "structure": {"cell": {"a": 5.528, "b": 5.824, "c": 13.699}, "sites": [["N", "4c", 0.0649, 0.25, 0.1464], ["Br", "4c", 0.3382, 0.25, 0.8536], ["O", "4c", 0.0773, 0.25, 0.5831], ["O", "4c", 0.2418, 0.25, 0.1135], ["F", "8d", 0.0346, 0.5138, 0.2661], ["F", "8d", 0.1815, 0.0271, 0.9305]], "relaxed_in": "r²SCAN+rVV10", "starting_structure": "a measured one from the Crystallography Open Database"}, "values": {"band_gap_eV": 4.21, "gap_type": "indirect, but nearly direct", "valence_top_at": "near k = (0, 0.33, 0)", "conduction_bottom_at": "Γ", "least_direct_gap_eV": 4.24, "least_direct_gap_at": "Γ", "band_gap_with_spin_orbit_eV": 4.21}, "ground_state": {"method": "r²SCAN+rVV10", "program": "dft", "energy_above_hull_meV_per_atom": 89, "band_gap_eV": 2.93, "magnetic_order": "none"}, "notes_on_the_results": {"notes": ["Spin–orbit coupling doesn't change the gap in r²SCAN on this structure, and so is taken not to change HSE06's.", "The remaining notes are on the crystal's structure and ground state.", "The crystal lies 89 meV per atom above another structure of this formula, one from our own calculations in space group C2/m, made of separate BrF₄ and NO₂ groups."]}, "run_times": {"this_property": ["HSE06 single point with band energies (32 atoms, 24 k-points, bands at 6 k-points): 29 s on 16 vCPUs (AMD EPYC).", "r²SCAN single point (32 atoms, 24 k-points): 11 s on 4 vCPUs (AMD EPYC).", "r²SCAN single point (32 atoms, 100 k-points): 10 s on 16 vCPUs (AMD EPYC).", "r²SCAN single point with band energies, 2 runs (32 atoms, 24 k-points): 13 s (bands at 72 k-points) and 14 s (bands at 42 k-points) on 16 vCPUs (AMD EPYC).", "r²SCAN+SOC single point with band energies (32 atoms, 24 k-points, with a search for the band edges over many further k-points): 27 s on 16 vCPUs (AMD EPYC).", "Together these used 26 vCPU-minutes.", "Of these, the runs added for a study of the band edges with spin–orbit coupling (methods run: r²SCAN, r²SCAN+SOC) used 18 vCPU-minutes.", "A calculation may also rest on runs that weren't added for it."]}}